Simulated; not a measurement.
{"formula": "ZnCr2VO6", "space_group": "P1", "property": "a calculation that gave no result", "of": {"calculation": "magnetocrystalline anisotropy", "settings": {"functional": "r2SCAN", "self-consistent": false}}, "method": {"name": "magnetocrystalline anisotropy, for the crystal as relaxed in r²SCAN+U (U = 1 eV on Cr and 1 eV on V)", "program": "dft"}, "notes": ["The remaining notes are on the crystal's structure and ground state.", "In our tests on oxides, the gap in r²SCAN with a U missed measured ones by 0.5 eV on average, and was about as often too wide as too narrow.", "r²SCAN+U can choose the wrong magnetic order, or give one to a crystal that really has none."], "caution": "The crystal's structure or ground state is in some doubt; see the notes after the results.", "structure": {"cell": {"a": 4.979, "b": 5.024, "c": 5.366, "alpha": 90.88, "beta": 117.24, "gamma": 119.24}, "sites": [["Zn", "1a", 0, 0, 0], ["Cr", "1a", 0.4422, 0.2138, 0.6467], ["Cr", "1a", 0.4506, 0.7221, 0.158], ["V", "1a", 0.0416, 0.5201, 0.5526], ["O", "1a", 0.2692, 0.9262, 0.8613], ["O", "1a", 0.274, 0.8085, 0.3874], ["O", "1a", 0.5286, 0.5985, 0.8545], ["O", "1a", 0.5962, 0.4493, 0.3812], ["O", "1a", 0.9495, 0.1252, 0.3627], ["O", "1a", 0.9512, 0.3383, 0.8604]], "relaxed_in": "r²SCAN+U (U = 1 eV on Cr and 1 eV on V)", "starting_structure": "a calculated one from the Alexandria database"}, "ground_state": {"method": "r²SCAN+U", "program": "dft", "energy_above_hull_meV_per_atom": 76, "magnetic_order": "ferromagnetic", "kind_of_order_is_decided_in_this_method": false}, "notes_on_the_results": {"notes": ["The anisotropy is not settled, since the spins' response to spin–orbit coupling comes out unstable. An unstable response may be the method's fault, or the calculated collinear order may be no minimum.", "The remaining notes are on the crystal's structure and ground state.", "The magnetic order is undecided, since the lowest states are too close to rank with confidence.", "The gap depends on the order: in r²SCAN+U and on the same k-points, another state, with opposed spins and no net moment, has a gap that is 0.30 eV wider."]}, "run_times": {"this_calculation": ["r²SCAN single point with force-theorem magnetic anisotropy, stopped by an error, 3 runs (10 atoms, 180 k-points, spin-polarised): 39 to 84 s each on 16 vCPUs (AMD EPYC), summing to 3.4 min."]}}